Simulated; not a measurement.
{"formula": "CuAlSeS", "space_group": "I2_12_12_1", "property": "electronic permittivity and Born charges", "method": {"name": "HSE06 perturbation theory, with the ions held, on the structure from r²SCAN", "program": "dft", "known_error": "In our tests of HSE06 on 19 crystals without moments, the electronic permittivity was typically 2% from the measured one, and at worst 35% too low."}, "notes": ["Those differ slightly, which adds to the error of any difference between the runs, and can by itself fail a check.", "The indices and the reflectance, at normal incidence, hold well below the gap and above the vibrations, and the polarisability is by Clausius and Mossotti's relation. A single permittivity is a mean over directions, and the single index and the reflectance follow from the mean electronic permittivity. The principal indices are listed lowest first, and the birefringence is their spread.", "Tensors have x along a and y in the plane of a and b, and a Born tensor is that of the atom at its site's listed position, with a row for each direction of the field.", "The structure's stability wasn't tested in HSE06.", "The remaining notes are on the crystal's structure and ground state.", "r²SCAN puts Cu's and Ag's filled d levels too high, so such a compound's gap is typically 0.6 to 1.1 eV too narrow, and can close."], "values": {"electronic_permittivity": 5.89, "refractive_index": 2.43, "principal_refractive_indices": [2.425, 2.428, 2.429], "birefringence": 0.004, "reflectance_below_the_gap": 0.173, "electronic_polarisability_Å3_per_formula_unit": 11.8, "electronic_permittivity_tensor": [[5.9, 0, 0], [0, 5.89, 0], [0, 0, 5.88]], "born_charges_e": [{"site": "Cu", "mean": 0.79, "tensor": [[0.76, 0.12, 0], [0.02, 0.83, 0], [0, 0, 0.77]]}, {"site": "Al", "mean": 2.61, "tensor": [[2.56, 0.09, 0], [-0.07, 2.55, 0], [0, 0, 2.71]]}, {"site": "Se", "mean": -1.61, "tensor": [[-1.65, 0, -0.49], [0, -1.48, 0], [-0.49, 0, -1.69]]}, {"site": "S", "mean": -1.79, "tensor": [[-1.67, 0, 0], [0, -1.9, -0.63], [0, -0.59, -1.8]]}]}, "structure": {"cell": {"a": 5.447, "b": 5.436, "c": 10.765}, "sites": [["Cu", "4c", 0, 0.25, 0.1395], ["Al", "4c", 0, 0.25, 0.6297], ["Se", "4b", 0.25, 0.4978, 0], ["S", "4a", 0.2614, 0, 0.25]], "relaxed_in": "r²SCAN", "starting_structure": "a calculated one from the Materials Project"}, "ground_state": {"method": "r²SCAN", "program": "dft", "energy_above_hull_meV_per_atom": 9, "magnetic_order": "none"}, "run_times": {"this_property": ["HSE06 single point (8 atoms, 32 k-points): 15 s on 16 vCPUs (AMD EPYC).", "HSE06 DFPT permittivity and Born charges with their ground state (8 atoms, 32 k-points): 7.0 min on 16 vCPUs (AMD EPYC).", "HSE06 DFPT permittivity and Born charges with their ground state (8 atoms, 135 k-points): 14 min on 32 vCPUs (AMD EPYC).", "r²SCAN DFPT permittivity and Born charges with their ground state (8 atoms, 32 k-points): 58 s on 4 vCPUs (AMD EPYC).", "r²SCAN DFPT permittivity and Born charges with their ground state (8 atoms, 96 k-points, further k-points of its own for the field's response): 18 s on 16 vCPUs (AMD EPYC).", "Together these used 9.5 vCPU-hours."]}}